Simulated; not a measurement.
{"formula": "Cd5Te4S", "space_group": "R3m", "property": "surface energy and band edges", "of": {"face": "(1 1 -2 3)", "terminations": ["Cd, with Te at 0.12 Å, Cd at 0.46 Å, Te at 0.59 Å, Cd at 0.93 Å, Te at 1.05 Å and CdS at 1.43 Å beneath it as cut", "Te, with Cd at 0.12 Å and CdS at 0.47 Å beneath it as cut"]}, "method": {"name": "r²SCAN+rVV10 on a slab", "program": "dft"}, "notes": ["The cut breaks 6.2 Cd–Te (2.80 to 2.81 Å) and 1.4 Cd–S (2.67 Å) bonds per nm², for the two new faces together.", "The slab's two sides differ, so its energy and stress are their means, and any pair of numbers is in the order of the terminations.", "The slab is bare and stoichiometric. A learned potential (PET-OMat) chose its cut.", "The values leave out spin–orbit coupling.", "The remaining notes are on the crystal's structure and ground state.", "Without spin–orbit coupling, a narrow gap in r²SCAN+rVV10 of a compound of Sb, Te, Hg or Tl can be too wide as well as too narrow.", "With spin–orbit coupling a gap in r²SCAN+rVV10 is usually too narrow, so it needn't be nearer the real one than the gap without."], "caution": "Some of these results are doubtful; see the notes after them.", "values": {"mean_surface_energy_J_per_m2": null, "ionisation_energy_eV": null, "electron_affinity_eV": null}, "structure": {"cell": {"a": 4.513, "c": 55.361}, "sites": [["Cd", "3a", 0, 0, 0], ["Cd", "3a", 0, 0, 0.1949], ["Cd", "3a", 0, 0, 0.3898], ["Cd", "3a", 0, 0, 0.5974], ["Cd", "3a", 0, 0, 0.7923], ["Te", "3a", 0, 0, 0.1441], ["Te", "3a", 0, 0, 0.5466], ["Te", "3a", 0, 0, 0.7416], ["Te", "3a", 0, 0, 0.949], ["S", "3a", 0, 0, 0.3441]], "relaxed_in": "r²SCAN+rVV10", "starting_structure": "a calculated one from the Materials Project", "slab": {"atoms": 80, "thickness_A": 17.9, "surface_cell": {"a": 7.82, "b": 18.64, "gamma": 94.0}}}, "ground_state": {"method": "r²SCAN+rVV10", "program": "dft", "energy_above_hull_meV_per_atom": 31, "magnetic_order": "none"}, "notes_on_the_results": {"notes": ["As cut, the slab has an electric field inside, from a polar cut or from charge that passes between its sides, and it wasn't relaxed. Another termination of this face needn't have one. Such a field tilts a slab's levels, and makes its energy depend on its thickness. So its figures are unreliable, and none is given as a value."], "on_the_method": {"known_error": "None applies, since it gives no value."}}, "run_times": {"this_property": ["The learned potential PET-OMat, first guess at the structure, which DFT may not use (10 atoms): 12 s on 4 vCPUs (AMD EPYC).", "The learned potential PET-OMat, screening and relaxations of candidate slabs, 4 runs (at most 128 atoms): from 68 s (1 face) to 3.9 min (14 faces) on 16 vCPUs (AMD EPYC), summing to 8.9 min.", "r²SCAN+rVV10 relaxation in a fixed cell (50 atoms, 6 k-points, cell with vacuum, 4 steps): 61 s on 16 vCPUs (AMD EPYC).", "r²SCAN+rVV10 relaxation in a fixed cell (50 atoms, 5 k-points, cell with vacuum, 4 steps): 6 s on one H100 GPU.", "r²SCAN+rVV10 single point, 5 runs: from 36 s (10 atoms, 128 k-points) to 7.8 min (50 atoms, 8 k-points, cell with vacuum) on 4 vCPUs, summing to 11 min.", "r²SCAN+rVV10 single point (50 atoms, 7 k-points, cell with vacuum): 5 s on one H100 GPU.", "r²SCAN+rVV10 relaxation in a fixed cell, 2 runs (80 atoms, cell with vacuum): 4.1 min (5 k-points, 5 steps) and 4.3 min (6 k-points, 6 steps) on 16 vCPUs (Intel Xeon).", "r²SCAN+rVV10 single point, 15 runs: from 36 s (50 atoms, 4 k-points, cell with vacuum) to 14 min (80 atoms, 21 k-points, cell with vacuum) on 16 vCPUs, summing to 64 min.", "r²SCAN+rVV10 single point with band energies, 2 runs (80 atoms, cell with vacuum): 5.6 min (8 k-points, bands at 11 k-points) and 7.9 min (7 k-points, bands at 13 k-points) on 16 vCPUs (Intel Xeon).", "r²SCAN+rVV10 single point with band energies, 2 runs (10 atoms, bands at 1 k-point): 22 s (64 k-points) and 27 s (100 k-points) on 4 vCPUs (Intel Xeon).", "HSE06 single point (10 atoms, 64 k-points): 22 s on 16 vCPUs (AMD EPYC).", "HSE06 single point, 2 runs (50 atoms, cell with vacuum): 7.3 min (3 k-points) and 8.5 min (4 k-points) on 16 vCPUs (Intel Xeon).", "Together these used 31 vCPU-hours and 11 s of an H100.", "These runs were for 6 cuts of its faces together."]}}